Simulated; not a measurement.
{"formula": "C10H15As5Cu2FeI2", "space_group": "P-1", "property": "band gap", "method": {"name": "HSE06, without phonons or spin–orbit coupling, but for the values that name the coupling", "program": "dft", "known_error": "In our tests on eight compounds of Cr, Fe, Co or Ni without moments, HSE06's gap was always wider than the measured one, by 0.5 to 2.3 eV, about as much as it lay above plain r²SCAN's."}, "notes": ["If this gap lies between the filled and the empty d levels of Fe, HSE06 may overstate it, since in pyrite it sets such levels over 1 eV farther apart than GW does (Zhang and Jiang, 2021, Front. Chem. 9, 747972).", "The change that spin–orbit coupling makes to the gap is from HSE06 made self-consistent with it.", "Coordinates of k are in the reciprocal axes of the conventional cell.", "The remaining notes are on the crystal's structure and ground state.", "r²SCAN binds monovalent Cu in halides too weakly against divalent Cu and the metal, by 0.3 to 0.5 eV for each Cu atom in our tests against measurement. So it makes the real CuCl, CuBr and CuI unstable, and halides with less Cu too stable."], "values": {"band_gap_eV": 2.56, "gap_type": "direct", "valence_top_at": "zone-boundary point k = (0, 0.5, 0.5)", "conduction_bottom_at": "zone-boundary point k = (0, 0.5, 0.5)", "least_direct_gap_eV": 2.56, "band_gap_with_spin_orbit_eV": 2.41, "least_direct_gap_with_spin_orbit_eV": 2.41}, "structure": {"cell": {"a": 8.311, "b": 10.793, "c": 11.477, "alpha": 71.62, "beta": 82.79, "gamma": 78.48}, "sites": [["Fe", "2i", 0.2309, 0.282, 0.2888], ["Cu", "2i", 0.1212, 0.0454, 0.1037], ["Cu", "2i", 0.4397, 0.9335, 0.8955], ["C", "2i", 0.0458, 0.7105, 0.4855], ["C", "2i", 0.0419, 0.439, 0.2985], ["C", "2i", 0.076, 0.3543, 0.4199], ["C", "2i", 0.1193, 0.5257, 0.7572], ["C", "2i", 0.1881, 0.4894, 0.2411], ["C", "2i", 0.203, 0.5859, 0.1166], ["C", "2i", 0.2448, 0.3514, 0.4369], ["C", "2i", 0.313, 0.4356, 0.3269], ["C", "2i", 0.3335, 0.2806, 0.5504], ["C", "2i", 0.4814, 0.4679, 0.3092], ["As", "2i", 0.0568, 0.1158, 0.2894], ["As", "2i", 0.1343, 0.2697, 0.0966], ["As", "2i", 0.2847, 0.0478, 0.4101], ["As", "2i", 0.413, 0.2854, 0.1001], ["As", "2i", 0.4885, 0.8648, 0.7082], ["H", "2i", 0.0121, 0.1974, 0.5781], ["H", "2i", 0.104, 0.6445, 0.4308], ["H", "2i", 0.1041, 0.4922, 0.8575], ["H", "2i", 0.1427, 0.7335, 0.5273], ["H", "2i", 0.14, 0.5629, 0.05], ["H", "2i", 0.1467, 0.6859, 0.119], ["H", "2i", 0.1975, 0.4446, 0.7286], ["H", "2i", 0.1842, 0.6099, 0.7303], ["H", "2i", 0.2834, 0.1925, 0.6048], ["H", "2i", 0.3311, 0.5881, 0.0825], ["H", "2i", 0.3236, 0.3449, 0.6089], ["H", "2i", 0.433, 0.6134, 0.6358], ["H", "2i", 0.4643, 0.2496, 0.5293], ["H", "2i", 0.4714, 0.5104, 0.7869], ["H", "2i", 0.4804, 0.5559, 0.3376], ["I", "2i", 0.1354, 0.0842, 0.8585], ["I", "2i", 0.3969, 0.8629, 0.1426]], "relaxed_in": "r²SCAN+rVV10", "starting_structure": "a measured one from the Crystallography Open Database"}, "ground_state": {"method": "r²SCAN+rVV10", "program": "dft", "energy_above_hull_meV_per_atom": 80, "band_gap_eV": 1.74, "band_gap_with_spin_orbit_eV": 1.7, "magnetic_order": "none"}, "notes_on_the_results": {"notes": ["The valence bands are as high at the zone-boundary point k = (0, 0, 0.5), to within 0.01 eV."]}, "run_times": {"this_property": ["HSE06 single point with band energies, 2 runs (70 atoms, 8 k-points): 35 s (bands at 2 k-points) and 43 s (bands at 7 k-points) on 32 vCPUs (AMD EPYC).", "HSE06+SOC single point with band energies (70 atoms, 8 k-points, bands at 2 k-points): 6.5 min on 32 vCPUs (AMD EPYC).", "Together these used 4.2 vCPU-hours."]}}